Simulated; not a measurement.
{"formula": "BaVO3", "space_group": "Cm", "property": "magnetic ground state among collinear orders", "method": {"name": "r²SCAN+U (U = 1 eV on V)", "program": "dft", "known_error": "On oxides and halides with a U in our tests, it told rightly whether a magnet has a net moment or is an antiferromagnet in 158 of 184, missed measured ordered moments by 0.3 μB on average, and gave an order to 10 of 11 that really have none. Its competing phases and elements may have used one too. Put on one zero, their energies agreed within 0.13 meV per atom in nine of ten, but about one magnetic run in fifty ended in another state."}, "notes": ["The moments are spins alone, and a site's is that within a sphere whose radius is about 0.4 of its atom's shortest bond.", "A label such as V2 counts that element's sites, in the structure's order.", "In our tests on oxides, the gap in r²SCAN with a U missed measured ones by 0.5 eV on average, and was about as often too wide as too narrow.", "With a U, an order of the d orbitals can distort a crystal far more than it really does."], "caution": "Some of these results are doubtful; see the notes after them.", "structure": {"cell": {"a": 9.946, "b": 5.745, "c": 7.747, "beta": 115.17}, "sites": [["Ba", "2a", 0, 0, 0], ["Ba", "2a", 0.2133, 0, 0.6454], ["Ba", "2a", 0.4271, 0, 0.2855], ["V", "2a", 0.592, 0, 0.7789], ["V", "2a", 0.7177, 0, 0.1478], ["V", "2a", 0.8348, 0, 0.5066], ["O", "2a", 0.5109, 0, 0.9747], ["O", "2a", 0.708, 0, 0.6518], ["O", "2a", 0.9195, 0, 0.3087], ["O", "4b", 0.1935, 0.2779, 0.3125], ["O", "4b", 0.232, 0.2756, 0.9778], ["O", "4b", 0.4596, 0.2487, 0.6441]], "relaxed_in": "r²SCAN+U (U = 1 eV on V)", "starting_structure": "a guess, made by putting other elements into another crystal's structure, and relaxing or resizing it with learned potentials"}, "values": {"magnetic_order": "ferromagnetic", "kind_of_order_is_decided_in_this_method": true, "net_moment_μB_per_formula_unit": 1.0, "magnetisation_T": 0.17, "site_moments_μB": {"V2": 0.26, "V3": 1.21, "V1": 0.88, "O2": -0.05}, "list_of_orders": [{"order": "parallel spins", "energy_meV_per_magnetic_atom": 0}, {"order": "spins opposed in all of the V1–V2 pairs at 2.59 Å, none of the V1–V3 pairs at 3.83 Å and none at 6.90 Å", "energy_meV_per_magnetic_atom": 3.3}, {"order": "spins opposed in none of the V1–V2 pairs at 2.59 Å, 1/3 of the V1–V3 pairs at 3.83 Å and all at 6.90 Å", "energy_meV_per_magnetic_atom": 16.3}, {"order": "spins opposed in all of the V1–V2 pairs at 2.59 Å, all of the V1–V3 pairs at 3.83 Å and all at 6.90 Å", "energy_meV_per_magnetic_atom": 80}]}, "ground_state": {"method": "r²SCAN+U", "program": "dft", "energy_above_hull_meV_per_atom": 67}, "notes_on_the_results": {"notes": ["By their coarse meshes of k-points, the list's energies can be several meV off.", "The crystal's relaxation began in space group R-3m with 15 atoms in the primitive cell, and didn't keep that symmetry.", "The lowest calculated mixture of competing phases rests on the fitted energy of V, with which that metal's compounds are usually off by 0.1 eV for each of its atoms, and seldom by over 0.3. Alloys and other metal-rich compounds of V are left out in r²SCAN+U, and one of them might lower the mixture.", "The pairs that O bridges at over 140° are V–O–V at 3.83 Å (177 to 179°).", "This is the lowest state found from 14 collinear starts. The list's distances and energies, per magnetic atom, are from rougher runs with fewer k-points, on the structure relaxed from parallel spins. With the two compared states relaxed and with the full k-points, the best other state lies 1.7 meV per magnetic atom higher. The list leaves out further states, from +16.5 up. The atoms that count as magnetic here are 2/3 of the V.", "The electrons with a U may settle in several states, and this is the lowest that a search found in this cell. The orbitals with a U have less symmetry than the starting structure, and the atoms were free to follow. A run that starts from free atoms' orbitals, with high parallel spins, ends instead in a metal. That lies 5 meV per atom above the lowest state that a search of the orbitals finds, with both on a starting guess that a learned potential had relaxed and DFT hadn't."]}}